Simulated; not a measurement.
{"formula": "Y2Rh2Si3", "space_group": "Cmcm", "property": "orbital make-up of the electronic states", "method": {"name": "r²SCAN, with Löwdin's projections of the states", "program": "our DFT code", "known_error": "In our tests on 61 crystals, our DFT code and VASP agreed within 0.05 eV on a centre and 1 point on a share nine times in ten, but another choice of orbitals often changes a share by 10 to 60% of itself, and typically moves a centre by 0.1 eV, or by 0.3 for an early metal's d and 0.7 for a metal's p."}, "notes": ["Our DFT code projects the states on free atoms' orbitals, made orthogonal by Löwdin's method, and our own script averages over energy, so counts and shares are approximate.", "A shell's centre is the mean energy of the middle 80% of its filled states, over all its element's atoms, and its marks are the means around their 10% and 90% points. Its count includes its share of the bonds, so a formally empty shell has one too.", "Energies are from the Fermi level, and states are counted down to −12 eV, or −17 for Y 4d and Si 3p. A shell may have gaps between its marks, so its centre is a mean and needn't be a level. Weight in a distant band can pull a mark far out, and the centre too.", "Densities of states are of both spins, and are converged to about 5%, except beside narrow peaks and in dips. Those at the Fermi level are averaged over about 0.1 eV, so beside a steep edge they take in its tail.", "The rest of the states lies in shells that aren't named, such as most elements' outer s, or in no orbital, as between the atoms. Most metals' empty p shells aren't projected on, so their neighbours' counts and shares take in part of that weight.", "The d shell of Y is wide enough to take in part of the neighbours' states, so its weight in the filled states and at the Fermi level can be too high."], "values": {"filled_shells": {"Y 4d": {"electrons_per_atom": 2.2, "centre_eV": -2.7, "lower_mark_eV": -7.6, "upper_mark_eV": -0.4}, "Rh 4d": {"electrons_per_atom": 8.4, "centre_eV": -2.71, "lower_mark_eV": -4.7, "upper_mark_eV": -0.9}, "Si 3p": {"electrons_per_atom": 2.8, "centre_eV": -3.44, "lower_mark_eV": -6.3, "upper_mark_eV": -0.9}}, "states_at_the_fermi_level_per_eV_per_atom": 0.49, "mean_states_per_eV_per_atom_in_ranges_from_the_fermi_level": {"−1.5 to 0 eV": 0.64, "−0.3 to 0 eV": 0.45, "0 to 0.3 eV": 0.41, "0 to 1.5 eV": 0.37}, "shares_at_the_fermi_level_percent": {"Y 4d": 36, "Rh 4d": 33, "Si 3p": 23, "the rest": 8}, "states_at_the_fermi_level_per_eV_per_atom_of_its_element": {"Y 4d": 0.61, "Rh 4d": 0.57, "Si 3p": 0.26}}, "structure": {"cell": {"a": 4.072, "b": 17.447, "c": 6.906}, "sites": [["Y", "4c", 0, 0.0566, 0.25], ["Y", "4c", 0, 0.8426, 0.25], ["Rh", "8f", 0, 0.3087, 0.5492], ["Si", "4c", 0, 0.2242, 0.25], ["Si", "8f", 0, 0.4386, 0.072]], "relaxed_in": "r²SCAN", "starting_structure": "a calculated one from the Alexandria database"}, "ground_state": {"method": "r²SCAN", "program": "our DFT code", "energy_above_hull_meV_per_atom": 96, "magnetic_order": "none"}, "notes_on_the_results": {"notes": ["Within 1.5 eV of the Fermi level the density of states, per eV and atom and averaged over about 0.1 eV, is highest (0.94) at the lower end of that range. Within 1.5 eV of the Fermi level it is lowest (0.29) at +0.75 eV."]}, "run_times": {"this_property": ["Our DFT code, r²SCAN single point with density of states (14 atoms, 405 k-points, 2,890-point k-mesh for the density of states): 86 s on 16 vCPUs (Intel Xeon)."]}}